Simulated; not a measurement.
{"formula": "SrBi2Ta2O9", "space_group": "Cmc2_1", "property": "lattice thermal conductivity", "of": {"temperature_K": 300}, "method": {"name": "the phonons' Boltzmann equation with three-phonon, four-phonon and isotope scattering, and wave-like tunnelling between branches, on forces from r²SCAN", "program": "The DFT code, phono3py 4.13 and FourPhonon 1.3, with our own scripts for the force constants", "known_error": "In our test of r²SCAN near 300 K on 7 crystals with such strongly damped phonons, it was typically a factor of 1.4 from the measured value, and mostly too low."}, "notes": ["The conductivity is a mean over directions, for the perfect lattice as it is at 0 K, whether or not that survives to this temperature.", "The force constants were fitted to the forces in 70 randomly displaced supercells, with Born charges found by perturbation theory with r²SCAN.", "The strongest bonds set the cubic forces' share, which says little of a loosely held atom.", "The carriers' medians are weighted by the heat that each mode carries, and that of the free path needn't be the product of the other two. These medians follow whichever modes still carry the heat, so more scattering can raise them.", "The carriers' speed along a direction is only its part that way, and the figures that name no direction are of the mean.", "Branches are counted from the lowest at each wavevector.", "The phonons' mesh has 150 wavevectors, and a listed mode's share of the heat is that of all its equivalent wavevectors together. The modes nearest Γ also stand for the longer waves that the mesh misses, so their shares, and those of the lowest frequencies, depend on the mesh.", "Tunnelling between branches is in the conductivity, and is left out of the shares of the heat and of the medians. Tunnelling isn't calculated again for any figure in grains, with one isotope or without four-phonon scattering.", "The grains' walls are taken to scatter every phonon.", "Wavevectors q are in the reciprocal axes of the conventional cell.", "The vibrations are calculated without spin–orbit coupling, which can shift them with such heavy atoms."], "caution": "Some of these results are doubtful; see the notes after them.", "structure": {"cell": {"a": 25.135, "b": 5.552, "c": 5.558}, "sites": [["Sr", "4a", 0, 0.2479, 0], ["Bi", "8b", 0.1999, 0.2819, 0.0868], ["Ta", "8b", 0.0833, 0.2521, 0.497], ["O", "4a", 0, 0.2068, 0.4828], ["O", "8b", 0.0675, 0.491, 0.7453], ["O", "8b", 0.0836, 0.0133, 0.2252], ["O", "8b", 0.1567, 0.3169, 0.4772], ["O", "8b", 0.2502, 0.0203, 0.2955]], "relaxed_in": "r²SCAN", "starting_structure": "a measured one from the Crystallography Open Database"}, "values": {"conductivity_W_per_m_K": 1.7, "conductivity_by_axis_W_per_m_K": {"a": 0.88, "b": 2.1, "c": 2.1}, "isotopically_pure_conductivity_W_per_m_K": 1.7, "conductivity_in_100_nm_grains_W_per_m_K": 1.7, "lattice_thermal_diffusivity_mm2_per_s": 0.7, "isochoric_heat_capacity_MJ_per_m3_K": 2.41, "heat_carriers": {"median_free_path_nm": 1.6, "median_speed_km_per_s": 1.9, "median_lifetime_ps": 1.1, "percent_of_heat_capacity_that_carries_half_the_heat": 8.4}, "heat_carriers_along_the_best_direction": {"median_speed_km_per_s": 1.7, "median_lifetime_ps": 1.0, "percent_of_heat_capacity_that_carries_half_the_heat": 4.8}, "heat_carriers_along_the_worst_direction": {"median_speed_km_per_s": 1.9, "median_lifetime_ps": 7.0, "percent_of_heat_capacity_that_carries_half_the_heat": 0.1}, "frequency_below_which_heat_is_carried_cm-1": {"50%": 117, "90%": 438}, "percent_of_heat_by_frequency_cm-1": {"0 to 100": 39, "100 to 200": 25, "200 to 300": 13, "300 to 400": 10, "400 to 500": 5, "500 to 600": 3, "over 600": 5}, "percent_of_heat_by_branch": {"1": 9, "2": 6, "3": 7, "4": 1, "5": 2, "6": 2, "7 to 84": 73}, "modes_that_carry_the_most_heat": [{"branch": 3, "at": "q = (1/3, 0, 0)", "equivalent_wavevectors": 2, "frequency_cm-1": 15, "speed_km_per_s": 3.1, "lifetime_ps": 29, "percent_of_heat": 2.3}, {"branch": 2, "at": "q = (1/3, 0, 0)", "equivalent_wavevectors": 2, "frequency_cm-1": 12, "speed_km_per_s": 2.5, "lifetime_ps": 37, "percent_of_heat": 1.9}, {"branch": 1, "at": "q = (1/3, 1/5, 0)", "equivalent_wavevectors": 4, "frequency_cm-1": 29, "speed_km_per_s": 1.9, "lifetime_ps": 6.6, "percent_of_heat": 1.4}, {"branch": 1, "at": "q = (1/3, 0, 0)", "equivalent_wavevectors": 2, "frequency_cm-1": 11, "speed_km_per_s": 2.7, "lifetime_ps": 21, "percent_of_heat": 1.3}, {"branch": 1, "at": "q = (1/3, 0, 1/5)", "equivalent_wavevectors": 4, "frequency_cm-1": 30, "speed_km_per_s": 1.9, "lifetime_ps": 5.4, "percent_of_heat": 1.2}, {"branch": 15, "at": "q = (1/3, 2/5, 2/5)", "equivalent_wavevectors": 8, "frequency_cm-1": 114, "speed_km_per_s": 3.2, "lifetime_ps": 1.7, "percent_of_heat": 1.1}, {"branch": 1, "at": "q = (0, 1/5, 0)", "equivalent_wavevectors": 2, "frequency_cm-1": 30, "speed_km_per_s": 2.0, "lifetime_ps": 7.4, "percent_of_heat": 1.0}, {"branch": 1, "at": "q = (2/3, 0, 1/5)", "equivalent_wavevectors": 4, "frequency_cm-1": 33, "speed_km_per_s": 1.8, "lifetime_ps": 6.0, "percent_of_heat": 1.0}], "heat_capacity_weighted_anharmonic_linewidth_percent_of_frequency": 5.0, "cubic_forces_at_classical_thermal_displacements_percent_of_harmonic": 15, "four_phonon_percent_of_heat_carrying_phonons_scattering": 14, "tunnelling_percent_of_conductivity": 43}, "ground_state": {"method": "r²SCAN", "program": "dft", "energy_above_hull_meV_per_atom": 0, "magnetic_order": "none"}, "notes_on_the_results": {"notes": ["The conductivity would be 10% higher without four-phonon scattering, and 1% lower in the relaxation-time approximation.", "At 300 K its phonons are strongly damped. Heat then also shifts their frequencies, which is left out, and can change the value by a third or more.", "A separate calculation of its harmonic spectrum, by frozen waves, found no imaginary mode at its own wavevectors.", "The remaining notes are on the crystal's structure and ground state.", "Without spin–orbit coupling, a wide gap in r²SCAN of an oxide of Bi is typically within about 10% of the measured edge of absorption."]}, "run_times": {"this_property": ["Drawing of randomly displaced supercells: 3 s on 4 vCPUs (AMD EPYC).", "r²SCAN single point, 68 runs: from 10 s (84 atoms, 3 k-points) to 3.1 min (140 atoms, 2×2×2 k-mesh) on 16 vCPUs, summing to 38 min.", "r²SCAN single point, 6 runs (84 atoms, 2 k-points): 53 to 68 s each on 4 vCPUs (AMD EPYC), summing to 6.2 min.", "r²SCAN DFPT permittivity and Born charges with their ground state (28 atoms, 48 k-points, 96-point k-mesh for the field's response in a reduced basis): 5.9 min on 16 vCPUs (AMD EPYC).", "phono3py and FourPhonon, phonon Boltzmann transport with three-phonon scattering and randomly sampled four-phonon processes, after a fit of force constants to given forces (28 atoms, 150 three-phonon q-points): 11 min on 16 vCPUs (AMD EPYC).", "Together these used 15 vCPU-hours."]}}